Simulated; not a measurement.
{"material": "amorphous Ba₀.₅Si₀.₅O₀.₉₁N₀.₃₉ on GaN", "family": "amorphous insulators on GaN and silicon carbide", "design": {"channel": "GaN", "host": "Si", "guest": "Ba", "share": 0.5, "nitrogen": 0.3}, "what": "band alignment of amorphous Ba₀.₅Si₀.₅O₀.₉₁N₀.₃₉ on GaN(0001)", "method": "The line-up is the mean of 10 stacks in r²SCAN, and the insulator's edges are the median of 6 vibrating cells in dielectric-dependent PBE0. All were quenched with the learned potential PET-MAD. The channel's edges are HSE06's, with spin–orbit coupling. The code is our DFT code, but for the channel's lattice and spin–orbit shift and the permittivity, which are VASP's. The interfaces are abrupt, with no interlayer. A stack has a gap if r²SCAN gives it over 0.3 eV at its one k-point. The others are averaged in, and the barriers are unsound if they are the majority. The optical permittivity is from r²SCAN in VASP.", "check_against_measurements": {"summary": "Barriers for holes were compared with 18 photoemission values from three groups, mostly of simple oxides on GaN. A change of insulator within one group's values was 0.63 eV off, against 1.03 eV for predicting no change, but among the metal oxides alone it was hardly better than predicting no change. Barriers for electrons failed the same check (1.6 eV off, no better than no change), and oxynitrides, the interface's own dipole and the other properties are unchecked.", "properties": {"barrier for holes": {"bar": "missed, with an error in a change of 0.63 eV, where 0.5 was allowed and predicting no change gives 1.03", "least_change_taken_as_resolved": "0.65 eV"}}, "failed": {"barrier for electrons": "an error in a change of 1.63 eV, against a bar of 0.50 and 1.60 for predicting no change"}}, "known_limit": "Against 12 measured cases on GaN and SiC, ten of this method's conduction edges were within about 0.8 eV, as often high as low. MgO's was about 3 eV too low, and that of an oxide of Al and Ti 1.5 eV too high. So a change in the barrier for electrons between insulators was no better than predicting none.", "caveats": ["By our own rule, a cell is partly crystallised if its cations' strongest Bragg peak is over half a perfect crystal's. Glassy ones have 0.15 to 0.4 of it, and some lie between.", "The hybrid's gaps of these glasses can miss those of real films by about 2 eV either way. Silica's is 9.9 eV against a measured 8.9 (Afanas'ev and Stesmans, 2000), and MgO's barriers on GaN are 2.3 eV for holes and 0.1 for electrons, against a measured 1.2 and 2.8 (Supardan and colleagues, 2019)."], "against_photoemission": "This very pair wasn't compared. In the check's SiO₂ on GaN, the barrier for holes is within 0.1 eV of the median of 2 series of measurements (whose values span 1.2 eV). Nitrogen moves the valence edge, and this design may miss by another amount.", "percent_of_stacks_with_a_gap": 60.0, "channel_gap_ev": 3.154, "values": {"electron_barrier_ev": 1.686, "hole_barrier_ev": -0.104, "insulator_gap_ev": 4.736, "density_g_cm3": 4.32, "optical_permittivity": 3.249}, "standard_errors_of_sampling": {"electron_barrier_ev": 0.245, "hole_barrier_ev": 0.264, "insulator_gap_ev": 0.124, "density_g_cm3": 0.034, "optical_permittivity": 0.014}, "partly_crystallised_but_counted_with_the_rest": {"stacks": "0 of 10", "cells_of_the_glass": "0 of 6"}, "definitions": "The barrier for holes is the channel's valence edge less the insulator's, and that for electrons is the insulator's conduction edge less the channel's. By our own rule, the glass's valence edge passes over one filled level for every 20 anions, which in oxides usually puts it 0.2 to 0.7 eV under the highest, and with nitrogen can put it further. Its conduction edge passes over up to as many empty levels that are spread over fewer than ten atoms.", "run_times": ["r²SCAN and HSE06 on the channel's crystal in our DFT code (4 atoms): 11 s on 16 vCPUs (Intel Xeon).", "melt, quench and vibrations of the glass with PET-MAD, 6 runs (106 atoms): 1,385 to 3,229 s each on 4 vCPUs (AMD EPYC).", "r²SCAN relaxation of the glass in our DFT code, 6 runs (106 atoms): 130 to 795 s each on 16 vCPUs (AMD EPYC, Intel Xeon).", "levels of the glass in our DFT code, once with HSE06 and twice with dielectric-dependent PBE0, 6 runs (106 atoms): 310 to 384 s each on 16 vCPUs (Intel Xeon).", "melt and quench of the insulator on the channel with PET-MAD, 10 runs (291 atoms): 984 to 1,784 s each on 16 vCPUs (AMD EPYC, Intel Xeon).", "r²SCAN relaxation of the stack in our DFT code, 10 runs (381 atoms): 373 to 1,045 s each on 16 vCPUs (AMD EPYC, Intel Xeon)."]}